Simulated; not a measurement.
{"material": "amorphous Si₅₃Al₄₇ oxynitride with 24% N", "family": "silicate glasses and oxynitrides", "design": {"base": "Si", "second": "Al", "second_percent": 47, "third": null, "third_percent": 0, "fourth": null, "fourth_percent": 0, "nitrogen": 24}, "nominal_atomic_percent": {"Al": 18.25, "N": 14.68, "O": 46.5, "Si": 20.58}, "method": "One cell of this glass, which learned potentials quenched from the melt and DFT then relaxed. One cell's values scatter about the glass's. Springs kept the hot anions from pairing. So fast a quench leaves more disorder than a real glass has, and the composition may really crystallise or unmix. VASP then calculated the cells in r²SCAN+rVV10 at one k-point, without spin. A cell counts as relaxed if no force is over 0.15 eV/Å. A learned potential proposes how the ions follow a strain or a field, and directions in which it slides are pinned. That can leave one cell's modulus a fifth too high. The moduli are Voigt's averages, an upper bound. Neighbours are counted within 1.32 times the cation's usual distance to its three nearest anions, and their means are over the cations. The mean bond length averages each kind of bond's median. The formation energy is from the elements' crystals and molecules, whose runs had their own cutoff and k-meshes, with no correction. The electrons' responses are plain r²SCAN's. The spectrum is of independent electrons on a finer mesh, with the empty bands raised by HSE06's shift. Tauc's line is fitted where α is 30,000 to 200,000 per cm, and no gap is given where it ends well below the cells' lowest transitions. The index is at 633 nm, from ε∞ in a finite field, with that spectrum's dispersion.", "check_against_measurements": {"summary": "Against measurements on dense films and bulk glasses of oxides and oxynitrides, this method's mean error, and its root-mean-square error in a change, were: density 1% low and 5% (45 cases); Young's modulus 18% low and 21% (29 cases); index 1% high and 3% (34 cases); dielectric constant κ 3% low and 37% (76 cases); Tauc gap 13% low and 23% (31 cases, and 1 with no value). Over amorphous materials of all sorts, they were 1% high and 2% for 50 bond lengths, and 1% high and 13% for 53 coordination numbers. No formation energy or thermal conductivity was compared.", "properties": {"density": {"bar": "met", "least_change_taken_as_resolved": "12%"}, "Young's modulus": {"bar": "missed, with an error in a change of 21% (23% among films), against a bar of 11% and 64% for predicting no change", "least_change_taken_as_resolved": "26%"}, "refractive index": {"bar": "missed, with an error in a change of 4.1% among films, against a bar of 3.5% and 19% for predicting no change", "least_change_taken_as_resolved": "7%"}, "dielectric constant κ": {"bar": "missed, with an error in a change of 37% (45% among films), against a bar of 15% and 90% for predicting no change", "least_change_taken_as_resolved": "45%"}, "Tauc gap": {"bar": "missed, with an error in a change of 23%, against a bar of 9% and 39% for predicting no change", "least_change_taken_as_resolved": "26%"}, "mean bond length": {"bar": "missed, with an error in a change of 2.7% among films, against a bar of 2% and 22% for predicting no change", "least_change_taken_as_resolved": "4%"}, "mean coordination number": {"bar": "missed, with an error in a change of 13% (15% among films), against a bar of 10% and 69% for predicting no change", "least_change_taken_as_resolved": "17%"}}}, "atoms_in_the_cell": {"Al": 19, "N": 15, "O": 48, "Si": 21}, "density_g_per_cm3": 2.847, "youngs_modulus_gpa": 105.451, "mean_coordination": 4.175, "mean_bond_length_angstrom": 1.737, "formation_energy_ev_per_atom": -2.552, "bulk_modulus_gpa": 86.501, "shear_modulus_gpa": 40.658, "failures": [], "structure_from_the_learned_potential": {"cubic_cell_side_angstrom": 10.698, "positions_angstrom": {"Al": [[9.538, 3.902, 3.862], [1.636, 9.313, 8.523], [4.241, 2.688, 5.74], [9.109, 1.193, 7.678], [1.139, 6.733, 7.546], [10.682, 7.659, 9.865], [7.831, 8.398, 0.009], [9.57, 3.849, 6.582], [6.391, 7.176, 2.451], [10.238, 10.481, 10.222], [9.492, 9.037, 7.336], [0.137, 2.329, 9.784], [9.026, 0.596, 3.06], [4.184, 2.884, 8.931], [4.058, 8.825, 3.246], [10.423, 0.905, 5.298], [1.816, 2.137, 6.878], [8.042, 6.557, 5.288], [2.544, 8.403, 5.479]], "N": [[3.218, 9.78, 4.496], [1.521, 8.579, 10.232], [8.304, 4.514, 5.279], [6.081, 2.718, 5.978], [4.252, 7.414, 5.152], [1.085, 0.957, 0.026], [9.828, 5.015, 2.348], [7.612, 6.454, 3.573], [5.728, 8.835, 2.618], [1.995, 5.236, 1.07], [4.924, 5.802, 2.575], [3.818, 1.596, 10.183], [10.611, 3.938, 10.445], [2.761, 5.278, 3.875], [5.993, 3.017, 8.837]], "O": [[1.519, 2.268, 8.664], [1.523, 0.926, 5.462], [5.803, 10.56, 9.347], [2.976, 8.142, 2.005], [5.228, 4.839, 5.151], [8.346, 2.817, 7.428], [5.781, 5.506, 9.71], [2.605, 10.697, 8.424], [3.663, 2.199, 7.344], [8.136, 4.388, 9.598], [9.541, 8.878, 10.492], [3.386, 4.36, 9.443], [2.12, 8.258, 7.213], [10.388, 7.621, 8.016], [1.823, 0.729, 2.813], [7.968, 9.194, 8.261], [10.082, 4.886, 7.902], [1.466, 6.137, 9.171], [0.005, 10.031, 8.477], [3.902, 9.602, 0.031], [3.799, 1.733, 4.375], [5.654, 9.284, 6.926], [7.192, 0.786, 7.542], [6.753, 6.929, 6.355], [6.263, 7.99, 9.957], [2.452, 3.462, 5.791], [9.851, 7.766, 2.884], [10.567, 2.243, 6.7], [0.815, 2.961, 2.04], [9.461, 1.285, 9.416], [4.044, 3.58, 2.019], [6.56, 3.555, 3.365], [9.578, 2.028, 4.063], [7.567, 9.844, 0.898], [9.67, 6.338, 10.261], [3.707, 6.911, 10.373], [6.418, 3.871, 0.827], [7.355, 0.37, 3.148], [1.772, 5.908, 6.227], [9.447, 10.659, 6.451], [0.152, 4.317, 5.01], [0.973, 8.151, 4.773], [9.208, 8.0, 5.556], [10.021, 0.714, 1.624], [5.463, 0.56, 1.304], [4.671, 7.128, 7.924], [7.813, 7.028, 1.22], [10.047, 10.164, 4.065]], "Si": [[6.607, 4.154, 9.922], [4.329, 5.923, 4.327], [1.721, 4.758, 5.149], [6.667, 3.931, 4.969], [6.518, 10.23, 2.047], [5.197, 6.946, 9.442], [9.633, 4.942, 9.491], [10.215, 8.511, 4.286], [0.387, 4.391, 1.301], [2.916, 8.4, 0.424], [3.221, 4.991, 2.254], [4.798, 0.261, 10.56], [8.875, 6.496, 2.447], [2.668, 0.61, 4.237], [6.584, 10.019, 8.053], [2.372, 1.085, 9.573], [5.593, 4.095, 2.179], [2.588, 5.528, 10.139], [0.851, 1.344, 1.699], [5.371, 7.702, 6.545], [6.754, 2.412, 7.472]]}}, "structure_relaxed_by_dft": {"cubic_cell_side_angstrom": 10.666, "positions_angstrom": {"Al": [[9.497, 3.883, 3.836], [1.623, 9.299, 8.504], [4.239, 2.733, 5.703], [9.106, 1.18, 7.665], [1.116, 6.708, 7.52], [10.642, 7.658, 9.849], [7.79, 8.401, 0.008], [9.554, 3.836, 6.557], [6.366, 7.146, 2.435], [10.188, 10.472, 10.243], [9.459, 9.016, 7.322], [0.139, 2.322, 9.745], [8.986, 0.583, 3.036], [4.184, 2.892, 8.89], [4.044, 8.787, 3.248], [10.392, 0.901, 5.272], [1.823, 2.125, 6.851], [8.018, 6.515, 5.273], [2.535, 8.375, 5.471]], "N": [[3.229, 9.75, 4.499], [1.51, 8.567, 10.214], [8.275, 4.494, 5.26], [6.086, 2.664, 5.945], [4.242, 7.371, 5.141], [1.096, 0.956, 0.025], [9.79, 4.997, 2.334], [7.583, 6.428, 3.555], [5.708, 8.801, 2.617], [1.987, 5.223, 1.055], [4.909, 5.761, 2.57], [3.816, 1.612, 10.148], [10.587, 3.925, 10.407], [2.73, 5.257, 3.845], [5.993, 3.017, 8.802]], "O": [[1.524, 2.274, 8.63], [1.522, 0.918, 5.446], [5.785, 10.544, 9.328], [2.968, 8.097, 2.013], [5.147, 4.738, 5.123], [8.343, 2.804, 7.409], [5.772, 5.504, 9.724], [2.605, 0.007, 8.387], [3.673, 2.212, 7.308], [8.122, 4.414, 9.534], [9.5, 8.864, 10.476], [3.396, 4.364, 9.408], [2.097, 8.241, 7.195], [10.35, 7.612, 8.004], [1.822, 0.705, 2.803], [7.94, 9.15, 8.256], [10.078, 4.896, 7.862], [1.463, 6.122, 9.134], [10.659, 10.021, 8.473], [3.885, 9.592, 0.055], [3.779, 1.763, 4.347], [5.632, 9.243, 6.912], [7.189, 0.77, 7.526], [6.726, 6.867, 6.345], [6.222, 8.001, 9.926], [2.431, 3.462, 5.778], [9.822, 7.74, 2.853], [10.541, 2.228, 6.678], [0.808, 2.948, 2.039], [9.418, 1.291, 9.412], [4.032, 3.55, 1.977], [6.542, 3.528, 3.347], [9.556, 2.018, 4.03], [7.551, 9.839, 0.925], [9.672, 6.32, 10.266], [3.695, 6.899, 10.354], [6.425, 3.837, 0.817], [7.314, 0.374, 3.185], [1.765, 5.915, 6.188], [9.422, 10.614, 6.426], [0.133, 4.31, 4.99], [0.979, 8.132, 4.739], [9.184, 7.955, 5.53], [9.989, 0.689, 1.595], [5.441, 0.575, 1.325], [4.646, 7.078, 7.904], [7.77, 7.017, 1.2], [10.012, 10.132, 4.04]], "Si": [[6.605, 4.148, 9.884], [4.297, 5.883, 4.313], [1.703, 4.748, 5.125], [6.655, 3.885, 4.954], [6.486, 10.206, 2.071], [5.174, 6.931, 9.426], [9.628, 4.943, 9.455], [10.184, 8.482, 4.258], [0.382, 4.379, 1.293], [2.9, 8.387, 0.436], [3.207, 4.962, 2.235], [4.783, 0.282, 10.544], [8.838, 6.474, 2.422], [2.677, 0.608, 4.229], [6.56, 9.983, 8.04], [2.377, 1.091, 9.541], [5.583, 4.065, 2.159], [2.578, 5.516, 10.104], [0.858, 1.333, 1.692], [5.349, 7.659, 6.527], [6.753, 2.394, 7.444]]}}, "run_times": ["melt and quench on the learned potential PET-MAD-S 1.6 (with VASP's single points, to correct its pressure), 6 runs (98 to 103 atoms): 4,310 to 7,438 s each on 4 vCPUs (AMD EPYC, Intel Xeon).", "r²SCAN+rVV10 relaxation in VASP, 6 runs (98 to 103 atoms): 182 to 308 s each on 16 vCPUs (AMD EPYC, Intel Xeon).", "r²SCAN response to a field in VASP, 4 runs (98 to 103 atoms): 466 to 1,473 s each on 16 vCPUs (AMD EPYC, Intel Xeon).", "r²SCAN+rVV10 force constants in VASP, 4 runs (98 to 103 atoms): 298 to 480 s each on 16 vCPUs (AMD EPYC).", "r²SCAN+rVV10 elastic constants in VASP, 6 runs (98 to 103 atoms): 501 to 585 s each on 16 vCPUs (AMD EPYC, Intel Xeon).", "HSE06 levels in VASP, 4 runs (98 to 103 atoms): 69 to 133 s each on 16 vCPUs (AMD EPYC, Intel Xeon).", "r²SCAN optical spectrum in VASP, 4 runs (98 to 103 atoms): 308 to 698 s each on 16 vCPUs (AMD EPYC, Intel Xeon)."]}